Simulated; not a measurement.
{"formula": "ScAlCO", "space_group": "P6_3mc", "property": "point defect", "of": {"defect": "Pr on Sc's site"}, "method": {"name": "HSE06 supercell at one k-point, with the atoms held where r²SCAN left them after a search in PBEsol, and corrected for its size, with the 4f electrons of Pr held in the core, as many as Pr³⁺ has", "program": "VASP 6.6.1, with our DFT code for the band gap and the permittivities, and pydefect 0.10.1 for the correction", "known_error": "This sort of defect wasn't checked systematically, but donors' levels deeper than 0.1 eV were 0.3 eV from measured ones on average, and anion vacancies' 0.5 eV; any level at which the 4f shell of Pr gains or loses an electron is missing, and so is any charge that needs one."}, "notes": ["Charges from +2 to −2 were calculated, in a supercell of 72 atoms whose images lie 9.7 Å apart. There, at one mean-value k-point, away from Γ, VASP relaxed 15 defect structures with PBEsol, and then, with r²SCAN, the best at each charge that the defect held. A relaxation stops, often at its first step in the second functional, once it is predicted to gain under 4 meV more in the first or 8 meV in the second, and that gain is counted. One that runs out of steps may have up to 50 meV left. The size correction (after Kumagai and Oba) uses a static permittivity of 13 to 22 by axis.", "The 4f electrons of Pr are held in the core, so any band edge, level or trapping that they would bring is left out.", "An electron that might trap itself beside it wasn't sought. Only the nearest neighbours are listed, so longer bonds may be left out.", "The remaining notes are on the crystal's structure and ground state.", "The gap in r²SCAN is typically 20 to 30% too narrow, by our tests."], "structure": {"cell": {"a": 3.245, "c": 10.177}, "sites": [["Sc", "2b", "1/3", "2/3", 0], ["Al", "2a", 0, 0, 0.2167], ["C", "2b", "1/3", "2/3", 0.6381], ["O", "2a", 0, 0, 0.3932]], "relaxed_in": "r²SCAN", "starting_structure": "a calculated one from the Materials Project"}, "values": {"host_band_gap_eV": 2.17, "stable_charges": [0], "transition_levels": []}, "ground_state": {"method": "r²SCAN", "program": "our DFT code", "energy_above_hull_meV_per_atom": 0, "magnetic_order": "none"}, "notes_on_the_results": {"notes": ["VASP then ran HSE06 on two of the defect's structures and on the perfect cell, with the atoms held. Those are the states that were stable in r²SCAN or might become so, and the hybrid hasn't tested any other charge. The valence-band top is the perfect cell's highest level, moved by r²SCAN's step from its k-point to the true top, and the gap of 2.2 eV is HSE06's by our DFT code.", "The defect is neutral at every Fermi level, with no level found in the gap. No positive state was found to be stable in the gap (though the crossing (+1/0) lies only 0.06 eV inside the valence band). No negative state was found to be stable in the gap.", "Counting from the valence-band top, the study from r²SCAN's energies, in the same gap, has no level in the gap.", "At a charge of 0, it has 3 O at 2.32 Å and 3 C at 2.61 Å, where Sc had 3 O at 2.17 Å and 3 C at 2.34 Å, and lies 0.4 Å off the site."]}, "run_times": {"this_property": ["Our DFT code, r²SCAN single point (8 atoms, 147 k-points): 4 s on 4 vCPUs (Intel Xeon 6975P-C).", "Our DFT code, HSE06 single point with band energies (8 atoms, 147 k-points, bands at 2 k-points): 23 s on 16 vCPUs (AMD EPYC).", "Our DFT code, r²SCAN single point with band energies (8 atoms, 243 k-points, bands at 4 k-points): 5 s on 4 vCPUs (AMD EPYC).", "Our DFT code, r²SCAN DFPT Γ-point phonons, permittivity and Born charges with their ground state (8 atoms, 243 k-points, 576-point k-mesh for the density and further k-points of its own for the field's response): 21 s on 16 vCPUs (AMD EPYC).", "pydefect, finite-size charge corrections, 15 runs: 2 to 4 s each on 4 vCPUs (AMD EPYC), summing to 45 s.", "Its runs, timed or not, include those on the perfect crystal, and the semilocal search for the defect's structures."]}}